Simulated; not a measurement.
{"material": "amorphous SiO₂/largely crystalline HfO₂ with an oxide layer of 75% Zr and 25% La", "family": "dipole layers between amorphous silica and largely crystalline hafnia", "design": {"dopant": "La", "codopant": "Zr", "share": 75}, "added_cations_1e14_per_cm2": {"La": 1.81, "Zr": 5.44}, "method": "Learned potentials made this structure. NEP89 quenched the two films, and PET-MAD relaxed them, and then, with every mass set to 25 u, melted the middle of the stack at 5000 K, held it at 3200 K for 4.5 ps, cooled it to 1400 K in 9 ps and then to 100 K, and relaxed it. r²SCAN at 500 eV (PAW, Γ point, dipole correction) then relaxed it for up to 12 steps, towards 0.12 eV/Å. Atoms tagged 0 stayed where the potentials put them, and those tagged 2 moved as one body. The undoped stacks' and crystalline oxides' values were calculated beforehand in the DFT code, with the same PAW files. A threshold shift is the vacuum step of a blank, which is the same stack with a layer of HfO₂, less this stack's.", "check_against_measurements": "This method missed its check: for six elements, differences between mean shifts were 0.32 V off, where 0.25 was allowed and predicting no change gives 0.44. That supports a large change's direction, and not its size. The other quantities are unchecked. No measured shift was compared for Zr.", "limits": "There is no silicon channel, gate metal or fixed charge, and the layer was put at the interface by hand. The potentials have no explicit long-range electrostatics. PET-MAD's energies favour large dipoles more than r²SCAN's do, so it probably exaggerates differences between layers. The slab's free faces can set its gap. The melt's height is fixed by an assumed volume for each oxide, which the added thickness mostly repeats.", "note": "This is one small glass. Its step scatters from glass to glass by 0.6 to 1.2 V, depending on the layer, so only the mean of many is a prediction. A state's shares are as the DFT code divides it among the atoms, and another division would give other shares.", "zero_of_the_shifts": "The blank only adds HfO₂ to HfO₂, which should shift nothing, yet its vacuum step lies 0.26 ± 0.05 V from that of the stack with no layer, for an unknown cause. So the zero of these shifts is unsure by about that much, and those from the blank were mostly more negative than the measured ones. This layer's mean shift is negative from the blank and positive from the stack with no layer, so the calculation doesn't show which way it moves a threshold.", "threshold_shift_of_all_cells_V": {"mean": -0.254, "standard_error": 0.067, "cells": 128, "mean_from_the_stack_with_no_layer": 0.01}, "r2SCAN": {"vacuum_step_hafnia_less_silica_eV": -1.637, "slab_gap_eV": 4.136, "highest_filled_state_shares": {"Si": 0.03, "O": 0.93, "Hf": 0.0, "Zr": 0.01, "La": 0.03}, "lowest_empty_state_shares": {"Si": 0.0, "O": 0.32, "Hf": 0.08, "Zr": 0.49, "La": 0.11}, "threshold_shift_V": 1.016, "largest_force_left_eV_per_angstrom": 0.13, "dopants": {"La": {"effective_coordination_number": 4.86, "oxygen_bond_angstrom": 2.407, "share_of_its_oxygens_on_Si": 0.33, "share_of_its_oxygens_on_Hf": 0.22}, "Zr": {"effective_coordination_number": 4.65, "oxygen_bond_angstrom": 2.046, "share_of_its_oxygens_on_Si": 0.39, "share_of_its_oxygens_on_Hf": 0.39}}, "Si_O_Si_bridges": 41, "oxygens_on_one_Si": 14, "O_O_bonds": 0}, "structure_from_the_learned_potentials": {"cell_angstrom": [10.5, 10.5, 30.0], "elements": "Si O O Si Si O O O O Si O O O Si O Si O Si O O O O Si O Si Si Si Si O O Si O O O Si Si Si Si O O O O Si O O O Si O O O O O O O O Si O O O O O O O O O Si O Si O Si O Si O O O Hf O O Hf O Hf Hf Hf O O Hf Hf O Hf O O O Hf O Hf O O O O O Hf Hf O O Hf O Hf O O O O O O Hf Hf O O Hf O O O O O Hf O Hf O O O Hf O Hf O O O Hf Hf O O Hf O O O O Zr O O O La O Zr O Zr O O O O O O O Zr La Zr O Zr O O", "tags": "01111010111010101101110001110011001101001000010100111111110111100010000121221121212121122221121111212221221111211112212212112222221221121211212111111111111111111111111", "positions_angstrom": [[6.169, 8.598, 8.777], [10.482, 0.925, 12.458], [9.818, 3.21, 10.011], [8.969, 0.807, 11.856], [10.397, 1.522, 17.284], [3.147, 6.063, 7.018], [7.691, 7.551, 13.171], [7.966, 6.501, 6.275], [5.03, 8.217, 9.905], [6.07, 5.682, 11.001], [4.404, 3.099, 11.865], [3.481, 0.656, 8.438], [9.816, 0.126, 16.682], [1.668, 5.991, 7.708], [5.132, 6.689, 11.912], [1.436, 3.488, 6.409], [5.243, 0.897, 13.216], [1.391, 1.751, 12.58], [7.749, 8.847, 8.969], [9.485, 5.668, 17.174], [5.004, 0.877, 10.538], [5.739, 8.176, 17.235], [9.06, 3.06, 6.755], [9.16, 4.525, 7.399], [2.323, 1.757, 8.626], [10.499, 3.994, 11.314], [4.276, 0.428, 11.976], [1.923, 6.223, 10.726], [2.502, 4.258, 5.396], [5.231, 5.897, 5.618], [8.408, 7.531, 9.738], [9.598, 4.155, 12.614], [0.892, 1.212, 9.147], [1.892, 6.64, 9.188], [4.262, 7.929, 11.304], [1.79, 3.129, 15.449], [6.396, 6.218, 6.762], [8.859, 8.463, 12.542], [6.425, 4.864, 7.699], [9.197, 1.808, 7.788], [0.397, 0.895, 18.772], [5.918, 7.503, 7.618], [6.14, 3.351, 7.122], [2.119, 2.193, 7.073], [5.834, 2.175, 8.192], [3.117, 2.939, 9.474], [3.899, 4.96, 6.045], [9.267, 7.978, 11.025], [10.445, 3.09, 5.814], [4.702, 3.563, 6.373], [2.667, 7.544, 11.358], [2.704, 0.859, 12.157], [0.473, 5.561, 11.032], [1.47, 2.437, 14.037], [2.904, 5.035, 11.105], [3.861, 3.883, 10.576], [5.146, 4.756, 10.014], [7.948, 1.963, 12.259], [7.493, 2.953, 6.24], [5.382, 0.242, 16.48], [7.18, 6.56, 10.199], [9.07, 0.69, 10.231], [1.284, 3.009, 11.572], [9.209, 6.753, 8.606], [0.376, 6.528, 6.788], [5.028, 0.92, 8.856], [8.233, 9.975, 12.449], [9.854, 1.72, 9.27], [5.696, 10.062, 8.356], [9.309, 6.097, 7.158], [1.32, 4.409, 7.769], [0.534, 5.828, 16.582], [7.428, 10.056, 22.786], [6.69, 6.079, 15.588], [2.174, 2.321, 24.552], [5.678, 3.692, 23.077], [5.733, 6.066, 20.753], [6.418, 3.606, 14.403], [3.93, 6.276, 24.179], [2.225, 8.722, 20.938], [2.177, 3.691, 23.079], [5.518, 10.151, 18.376], [9.177, 8.942, 23.079], [5.445, 0.844, 20.207], [5.68, 5.131, 24.603], [7.303, 1.83, 20.453], [0.42, 7.374, 20.547], [7.426, 7.53, 22.595], [0.43, 6.278, 24.179], [0.425, 7.53, 22.595], [9.177, 7.572, 24.552], [5.808, 8.571, 20.872], [2.149, 9.889, 19.22], [5.679, 10.381, 24.602], [2.329, 4.783, 19.27], [1.593, 10.263, 14.898], [9.145, 8.656, 20.972], [9.197, 3.414, 20.868], [2.174, 7.571, 24.554], [9.172, 0.871, 20.656], [2.177, 8.942, 23.081], [7.429, 6.277, 24.178], [3.922, 7.53, 22.596], [1.321, 1.992, 16.577], [0.428, 1.028, 24.177], [0.427, 10.055, 22.789], [0.399, 2.237, 20.493], [4.076, 6.086, 18.804], [2.154, 3.45, 20.994], [3.836, 6.118, 15.767], [0.424, 2.279, 22.593], [3.844, 3.464, 19.078], [9.426, 6.109, 20.189], [9.034, 4.365, 18.874], [7.47, 7.227, 20.456], [9.177, 10.38, 24.603], [3.921, 2.279, 22.593], [5.664, 4.578, 19.285], [0.429, 4.806, 22.79], [2.178, 10.38, 24.603], [7.339, 5.811, 18.798], [5.675, 2.322, 24.548], [2.141, 6.229, 20.6], [4.122, 7.367, 20.505], [2.18, 5.129, 24.604], [3.928, 1.028, 24.177], [9.175, 2.322, 24.548], [3.928, 4.806, 22.789], [5.675, 7.572, 24.551], [9.178, 3.693, 23.077], [5.615, 3.301, 20.977], [7.428, 1.029, 24.176], [3.927, 10.055, 22.789], [7.323, 3.281, 19.13], [2.175, 9.174, 17.201], [5.677, 8.943, 23.078], [3.847, 2.036, 20.481], [7.423, 2.282, 22.592], [3.932, 8.737, 18.997], [9.156, 9.923, 19.235], [9.179, 5.131, 24.603], [7.413, 0.414, 18.82], [7.428, 4.808, 22.787], [2.135, 0.93, 20.59], [0.059, 9.076, 15.382], [7.897, 8.344, 18.804], [0.383, 8.738, 19.058], [0.913, 4.485, 15.704], [8.201, 5.36, 13.836], [0.584, 7.168, 15.708], [3.674, 7.552, 17.015], [10.135, 8.575, 13.503], [6.186, 2.712, 12.696], [5.67, 4.166, 17.344], [4.399, 9.292, 12.182], [3.385, 3.233, 15.596], [0.554, 3.821, 19.106], [8.395, 8.456, 15.865], [9.379, 2.719, 17.558], [3.576, 0.638, 18.297], [5.05, 4.533, 15.647], [6.159, 9.21, 14.743], [7.577, 7.11, 17.054], [3.975, 8.892, 15.391], [3.119, 0.095, 16.111], [6.806, 4.672, 12.017], [1.634, 6.027, 17.77]]}, "structure_after_r2SCAN": {"cell_angstrom": [10.5, 10.5, 30.0], "elements": "Si O O Si Si O O O O Si O O O Si O Si O Si O O O O Si O Si Si Si Si O O Si O O O Si Si Si Si O O O O Si O O O Si O O O O O O O O Si O O O O O O O O O Si O Si O Si O Si O O O Hf O O Hf O Hf Hf Hf O O Hf Hf O Hf O O O Hf O Hf O O O O O Hf Hf O O Hf O Hf O O O O O O Hf Hf O O Hf O O O O O Hf O Hf O O O Hf O Hf O O O Hf Hf O O Hf O O O O Zr O O O La O Zr O Zr O O O O O O O Zr La Zr O Zr O O", "tags": "01111010111010101101110001110011001101001000010100111111110111100010000121221121212121122221121111212221221111211112212212112222221221121211212111111111111111111111111", "positions_angstrom": [[6.169, 8.598, 8.777], [10.58, 0.871, 12.438], [9.86, 3.185, 10.044], [9.066, 0.725, 11.854], [10.868, 0.948, 17.347], [3.147, 6.063, 7.018], [7.808, 7.459, 13.189], [7.966, 6.501, 6.275], [5.032, 8.183, 9.89], [6.092, 5.631, 10.958], [4.417, 3.104, 11.841], [3.481, 0.656, 8.438], [10.265, -0.463, 16.788], [1.668, 5.991, 7.708], [5.166, 6.63, 11.888], [1.436, 3.488, 6.409], [5.23, 0.891, 13.179], [1.503, 1.661, 12.54], [7.749, 8.847, 8.969], [9.861, 5.156, 17.22], [5.068, 0.869, 10.534], [6.2, 7.732, 17.363], [9.06, 3.06, 6.755], [9.16, 4.525, 7.399], [2.323, 1.757, 8.626], [10.592, 3.931, 11.332], [4.325, 0.347, 11.946], [1.935, 6.212, 10.724], [2.502, 4.258, 5.396], [5.231, 5.897, 5.618], [8.406, 7.526, 9.726], [9.74, 3.998, 12.672], [0.892, 1.212, 9.147], [1.892, 6.64, 9.188], [4.29, 7.877, 11.297], [2.167, 2.653, 15.515], [6.396, 6.218, 6.762], [9.005, 8.338, 12.543], [6.425, 4.864, 7.699], [9.197, 1.808, 7.788], [0.927, 0.352, 18.815], [5.918, 7.503, 7.618], [6.14, 3.351, 7.122], [2.119, 2.193, 7.073], [5.834, 2.175, 8.192], [3.12, 2.943, 9.454], [3.899, 4.96, 6.045], [9.312, 7.911, 11.002], [10.445, 3.09, 5.814], [4.702, 3.563, 6.373], [2.689, 7.519, 11.367], [2.748, 0.751, 12.022], [0.497, 5.513, 11.052], [1.702, 2.147, 14.067], [2.924, 5.031, 11.082], [3.872, 3.876, 10.554], [5.15, 4.739, 9.964], [8.011, 1.854, 12.236], [7.493, 2.953, 6.24], [5.658, -0.248, 16.652], [7.19, 6.545, 10.186], [9.118, 0.641, 10.223], [1.391, 2.974, 11.608], [9.209, 6.753, 8.606], [0.376, 6.528, 6.788], [5.028, 0.92, 8.856], [8.447, 9.869, 12.525], [9.854, 1.72, 9.27], [5.696, 10.062, 8.356], [9.309, 6.097, 7.158], [1.32, 4.409, 7.769], [0.936, 5.372, 16.725], [7.915, 9.407, 22.84], [6.897, 5.811, 15.651], [2.661, 1.671, 24.605], [6.165, 3.043, 23.13], [6.198, 5.458, 20.802], [6.568, 3.426, 14.298], [4.417, 5.626, 24.233], [2.696, 8.088, 21.007], [2.665, 3.041, 23.132], [5.944, 9.641, 18.544], [9.664, 8.293, 23.133], [5.98, 0.25, 20.392], [6.167, 4.481, 24.656], [7.805, 1.251, 20.518], [0.907, 6.759, 20.574], [7.913, 6.881, 22.648], [0.917, 5.628, 24.233], [0.912, 6.88, 22.648], [9.664, 6.922, 24.606], [6.304, 7.961, 20.911], [2.617, 9.352, 19.378], [6.166, 9.731, 24.656], [2.779, 4.219, 19.34], [1.995, 9.688, 14.927], [9.626, 8.034, 21.02], [9.651, 2.792, 20.915], [2.662, 6.921, 24.608], [9.673, 0.265, 20.684], [2.664, 8.292, 23.134], [7.916, 5.628, 24.232], [4.409, 6.88, 22.649], [1.757, 1.411, 16.566], [0.915, 0.378, 24.23], [0.915, 9.406, 22.842], [0.888, 1.639, 20.554], [4.514, 5.547, 18.855], [2.651, 2.845, 21.026], [4.034, 5.58, 16.0], [0.911, 1.63, 22.646], [4.318, 2.924, 19.116], [9.906, 5.497, 20.24], [9.501, 3.776, 18.926], [7.948, 6.624, 20.52], [9.665, 9.731, 24.656], [4.408, 1.63, 22.647], [6.127, 3.985, 19.33], [0.916, 4.157, 22.843], [2.665, 9.73, 24.657], [7.8, 5.235, 18.866], [6.162, 1.673, 24.602], [2.628, 5.602, 20.722], [4.592, 6.762, 20.565], [2.668, 4.48, 24.658], [4.415, 0.379, 24.231], [9.662, 1.673, 24.602], [4.415, 4.156, 22.843], [6.162, 6.922, 24.604], [9.665, 3.044, 23.13], [6.09, 2.702, 21.016], [7.916, 0.379, 24.229], [4.414, 9.406, 22.843], [7.791, 2.702, 19.173], [2.726, 8.762, 17.329], [6.164, 8.294, 23.132], [4.315, 1.426, 20.486], [7.91, 1.632, 22.646], [4.389, 8.198, 19.113], [9.629, 9.327, 19.274], [9.666, 4.481, 24.656], [7.877, -0.17, 18.876], [7.916, 4.158, 22.84], [2.56, 0.326, 20.779], [0.407, 8.552, 15.366], [8.389, 7.74, 18.854], [0.872, 8.191, 19.136], [1.391, 4.012, 15.934], [8.261, 5.175, 13.758], [1.015, 6.7, 15.813], [4.162, 7.122, 17.12], [10.304, 8.253, 13.492], [6.216, 2.59, 12.569], [6.183, 3.676, 17.35], [4.452, 9.234, 12.157], [3.769, 2.68, 15.64], [1.019, 3.223, 19.174], [8.839, 7.862, 15.948], [9.851, 2.145, 17.602], [4.08, 0.2, 18.684], [5.324, 4.088, 15.756], [6.618, 8.667, 14.984], [8.016, 6.522, 17.163], [4.395, 8.356, 15.436], [3.515, -0.404, 16.11], [6.864, 4.593, 11.924], [1.882, 5.585, 18.038]]}, "run_times": ["melt and quench of 2 cells with the learned potential PET-MAD, 64 runs (167 atoms): 2,457 to 5,868 s each on 4 vCPUs (AMD EPYC, Intel Xeon).", "r²SCAN relaxation, 128 runs (167 atoms): 83 to 925 s each on 16 vCPUs (AMD EPYC, Intel Xeon).", "HSE06 single point, 4 runs (167 atoms): 431 to 597 s each on 16 vCPUs (AMD EPYC)."]}